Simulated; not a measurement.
{"formula": "CaAlSiN3", "space_group": "Cc", "property": "relaxed structure and ground state", "method": {"name": "PBE+D3", "program": "dft", "in_general": "The crystal is relaxed with density functional theory in a plane-wave PAW code, using PBE+D3, with spin. That is PBE, a GGA functional, with the D3(BJ) correction for dispersion forces. DFT starts from a learned potential's guess (PET-MAD or PET-OMat) where that lies near the starting structure, and from the starting structure too where the guess goes far. A few collinear magnetic orders are tried wherever a moment survives, and the relaxation keeps the starting symmetry unless such an order lowers it. All this is at 0 K, for perfectly ordered crystals, without zero-point energy, spin–orbit coupling or a Hubbard U.", "caveats": ["Al and Si are usually mixed on one site. Here they are ordered, in Cc."]}, "values": {"volume_Å3_per_atom": 11.66, "density_g_per_cm3": 3.25, "formation_energy_eV_per_atom": -1.415, "band_gap_eV": 3.4, "least_direct_gap_eV": 3.43, "magnetic_order": "none"}, "structure": {"cell": {"a": 9.846, "b": 5.649, "c": 5.033, "beta": 90.15}, "sites": [["Ca", "4a", 0, 0.186, 0], ["Al", "4a", 0.176, 0.3402, 0.4682], ["Si", "4a", 0.3282, 0.1576, 0.9728], ["N", "4a", -0.005, 0.2493, 0.5099], ["N", "4a", 0.2149, 0.3598, 0.1037], ["N", "4a", 0.2932, 0.1164, 0.6296]], "relaxed_in": "PBE+D3", "starting_structure": "a guess, made by putting its elements into the structure of NaSi2N3 from the Materials Project", "before_relaxation": {"space_group": "Cc", "cell": {"a": 9.791, "b": 5.683, "c": 5.047, "beta": 90}, "sites": [["Ca", "4a", 0, 0.1641, 0], ["Al", "4a", 0.1707, 0.3461, 0.4715], ["Si", "4a", 0.3293, 0.1539, 0.9715], ["N", "4a", 0, 0.2733, 0.5141], ["N", "4a", 0.2191, 0.3747, 0.124], ["N", "4a", 0.2809, 0.1253, 0.624]]}}, "notes_on_the_results": {"notes": ["Relaxed CaAlSiN₃: space group Cc, 12 atoms in the primitive cell, 11.66 Å³ per atom, 3.25 g/cm³", "Neighbours: Ca has 5 N at 2.39 to 2.59 Å [1 more N at 3.19 Å]. Al has 4 N (2 at 1.87, 1 at 1.88 and 1 at 1.89 Å) [AlN₄ tetrahedron, angles 105 to 114°]. Si has 4 N (2 at 1.73, 1 at 1.77 and 1 at 1.78 Å) [SiN₄ tetrahedron, angles 106 to 114°]. N1 has 1 Si at 1.73 Å, 1 Al at 1.87 Å (Si–N–Al 144°) and 3 Ca (1 at 2.46, 1 at 2.49 and 1 at 2.59 Å). N2 has 1 Si at 1.73 Å, 2 Al at 1.87 and 1.88 Å and 1 Ca at 2.39 Å. N3 has 2 Si at 1.77 and 1.78 Å, 1 Al at 1.89 Å and 1 Ca at 2.41 Å. The shortest Ca–Al distance is 3.05 Å, Ca–Si 3.05 Å, Si–Si 3.08 Å, Al–Si 3.09 Å, Al–Al 3.10 Å and Ca–Ca 3.28 Å.", "Formation energy: −1.415 eV per atom, from fcc Ca (space group Fm-3m), fcc Al (space group Fm-3m), Si (space group Fd-3m) and N₂ molecules.", "Magnetism: no moments survive from a start with parallel spins.", "Band gap (PBE+D3): 3.40 eV, indirect, from a point near k = (0, 0, 0.17) to Γ. At their nearest, the two edges' k-points lie 0.21 Å⁻¹ apart. The least direct gap is 3.43 eV, at Γ. Here k is in the reciprocal axes of the conventional cell."]}, "run_times": {"this_calculation": ["The learned potential PET-MAD, first guess at the structure, which DFT may not use (12 atoms): 11 s on 4 vCPUs (AMD EPYC).", "PBE+D3 single point, 2 runs (12 atoms): 8 s (72 k-points, spin-polarised) and 14 s (256 k-points) on 4 vCPUs (AMD EPYC).", "PBE+D3 relaxation (12 atoms, 72 k-points, 5 steps): 10 s on 4 vCPUs (AMD EPYC).", "PBE+D3 single point with band energies, 2 runs (12 atoms, 72 k-points): 6 s (bands at 15 k-points) and 15 s (bands at 122 k-points) on 4 vCPUs (AMD EPYC).", "s-dftd3, D3 dispersion energies at several volumes (12 atoms): 1 s on 4 vCPUs (AMD EPYC).", "Together these used 4.3 vCPU-minutes."]}}